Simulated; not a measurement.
{"material": "amorphous Zr₀.₆Tm₀.₄O₁.₈ on 4H-SiC", "family": "amorphous insulators on GaN and silicon carbide", "design": {"channel": "4H-SiC", "host": "Zr", "guest": "Tm", "share": 0.4, "nitrogen": 0}, "what": "one cell of amorphous Zr₀.₆Tm₀.₄O₁.₈", "formula": "Tm14Zr21O63", "method": "Quenched from the melt with the learned potential PET-MAD, which also gave the vibrations, and relaxed with its cell in r²SCAN (our DFT code). The gap with vibrations is from one snapshot, so its difference from the gap at rest is noisy. A gap is at Γ. It passes over one filled level for every 20 anions, and up to as many empty ones that are spread over fewer than ten atoms. The optical permittivity is from r²SCAN in VASP.", "check_against_measurements": {"summary": "Barriers for holes were compared with 18 photoemission values from three groups, mostly of simple oxides on GaN. A change of insulator within one group's values was 0.63 eV off, against 1.03 eV for predicting no change, but among the metal oxides alone it was hardly better than predicting no change. Barriers for electrons failed the same check (1.6 eV off, no better than no change), and oxynitrides, the interface's own dipole and the other properties are unchecked.", "properties": {"barrier for holes": {"bar": "missed, with an error in a change of 0.63 eV, where 0.5 was allowed and predicting no change gives 1.03", "least_change_taken_as_resolved": "0.65 eV"}}, "failed": {"barrier for electrons": "an error in a change of 1.63 eV, against a bar of 0.50 and 1.60 for predicting no change"}}, "known_limit": "Against 12 measured cases on GaN and SiC, ten of this method's conduction edges were within about 0.8 eV, as often high as low. MgO's was about 3 eV too low, and that of an oxide of Al and Ti 1.5 eV too high. So a change in the barrier for electrons between insulators was no better than predicting none. Where our DFT code holds a lanthanide's 4f shell in the core, it uses pslibrary's PAW files with an added f projector. That projector was set by agreement with VASP, so a repeat in VASP isn't wholly independent.", "caveats": ["The learned potential treated Tm as Lu. DFT has Tm with its 4f shell in the core, so the edges leave out any 4f levels.", "By our own rule, a cell is partly crystallised if its cations' strongest Bragg peak is over half a perfect crystal's. Glassy ones have 0.15 to 0.4 of it, and some lie between.", "The hybrid's gaps of these glasses can miss those of real films by about 2 eV either way. Silica's is 9.9 eV against a measured 8.9 (Afanas'ev and Stesmans, 2000), and MgO's barriers on GaN are 2.3 eV for holes and 0.1 for electrons, against a measured 1.2 and 2.8 (Supardan and colleagues, 2019)."], "quench_ps": 14.1, "partly_crystallised": false, "density_g_cm3": 6.347, "optical_permittivity_zz": 4.075, "gap_ev": {"r2scan": 4.39, "hse06": 5.443, "dielectric_dependent_pbe0": 6.157, "dielectric_dependent_pbe0_with_vibrations": 5.867}, "cations": {"Tm": {"anions_around": 6.429, "median_bond_angstrom": 2.225}, "Zr": {"anions_around": 6.048, "median_bond_angstrom": 2.11}}, "largest_force_left_ev_angstrom": 0.022, "structure_from_learned_potential": {"lattice_angstrom": [[11.148, 0.0, 0.0], [0.0, 11.148, 0.0], [0.0, 0.0, 11.148]], "sites_fractional": [["O", 0.1858, 0.9085, 0.0107], ["Tm", 0.9113, 0.8976, 0.1886], ["Zr", 0.5937, 0.1396, 0.3448], ["Tm", 0.5653, 0.6133, 0.9179], ["O", 0.2719, 0.6249, 0.5276], ["O", 0.4134, 0.099, 0.3915], ["O", 0.7055, 0.016, 0.4393], ["Tm", 0.2633, 0.6278, 0.9295], ["Tm", 0.313, 0.2203, 0.271], ["Zr", 0.483, 0.8983, 0.8542], ["O", 0.6585, 0.4623, 0.018], ["O", 0.0232, 0.2102, 0.4151], ["Zr", 0.8852, 0.1079, 0.399], ["Zr", 0.153, 0.6115, 0.6622], ["O", 0.068, 0.6542, 0.9817], ["O", 0.0476, 0.7541, 0.5812], ["O", 0.2468, 0.5066, 0.7831], ["O", 0.4984, 0.2021, 0.1953], ["Zr", 0.7326, 0.5884, 0.1472], ["O", 0.0862, 0.5686, 0.3596], ["Zr", 0.403, 0.0539, 0.5684], ["Tm", 0.0807, 0.7518, 0.3957], ["O", 0.6204, 0.4947, 0.2542], ["O", 0.4006, 0.8978, 0.1496], ["O", 0.904, 0.4103, 0.4712], ["Zr", 0.2113, 0.2871, 0.654], ["O", 0.7303, 0.6314, 0.4563], ["O", 0.8985, 0.0484, 0.5864], ["O", 0.2509, 0.1203, 0.6194], ["Zr", 0.0615, 0.8347, 0.8981], ["O", 0.7991, 0.994, 0.7905], ["O", 0.629, 0.7485, 0.794], ["Zr", 0.6598, 0.6409, 0.6371], ["O", 0.1799, 0.7394, 0.7909], ["O", 0.4108, 0.7417, 0.8979], ["O", 0.7338, 0.1898, 0.9985], ["Tm", 0.0133, 0.236, 0.1152], ["O", 0.527, 0.9841, 0.7015], ["O", 0.0992, 0.3708, 0.2242], ["O", 0.8606, 0.5288, 0.2508], ["O", 0.9819, 0.5521, 0.7281], ["Zr", 0.9275, 0.5591, 0.9048], ["O", 0.3697, 0.3981, 0.2655], ["O", 0.754, 0.7778, 0.2101], ["O", 0.9164, 0.765, 0.7973], ["Tm", 0.7706, 0.8398, 0.9003], ["O", 0.9287, 0.0871, 0.2201], ["O", 0.2005, 0.1703, 0.1211], ["Tm", 0.5694, 0.105, 0.0477], ["O", 0.5749, 0.4968, 0.7646], ["O", 0.6396, 0.0161, 0.2082], ["Zr", 0.9357, 0.1197, 0.7896], ["O", 0.4114, 0.0441, 0.9315], ["O", 0.2561, 0.255, 0.8309], ["O", 0.2471, 0.3183, 0.4479], ["O", 0.0242, 0.1529, 0.9407], ["O", 0.7355, 0.4616, 0.6085], ["O", 0.3566, 0.8868, 0.5657], ["Tm", 0.2228, 0.1024, 0.9497], ["O", 0.5074, 0.6581, 0.5671], ["O", 0.044, 0.971, 0.7706], ["O", 0.4094, 0.5033, 0.9885], ["O", 0.4143, 0.6162, 0.3316], ["O", 0.5593, 0.6757, 0.1087], ["Zr", 0.5654, 0.8481, 0.1819], ["Zr", 0.9163, 0.3977, 0.6544], ["Zr", 0.0775, 0.3865, 0.4035], ["Zr", 0.7368, 0.4577, 0.4033], ["O", 0.8457, 0.4097, 0.8305], ["Tm", 0.7341, 0.8198, 0.4107], ["Zr", 0.5934, 0.335, 0.6402], ["O", 0.9217, 0.8914, 0.0032], ["Tm", 0.6974, 0.0527, 0.6347], ["O", 0.0575, 0.7749, 0.2029], ["Tm", 0.394, 0.3849, 0.8361], ["O", 0.5438, 0.8268, 0.3605], ["Tm", 0.0538, 0.5543, 0.1701], ["O", 0.7588, 0.8163, 0.6029], ["O", 0.1064, 0.4336, 0.5889], ["Zr", 0.3941, 0.7553, 0.4544], ["O", 0.7598, 0.2361, 0.703], ["O", 0.5668, 0.399, 0.4687], ["O", 0.9214, 0.8873, 0.3931], ["O", 0.5485, 0.2695, 0.8291], ["O", 0.2503, 0.8195, 0.3446], ["O", 0.5623, 0.1709, 0.5562], ["Zr", 0.9288, 0.872, 0.6426], ["O", 0.3949, 0.3586, 0.6405], ["O", 0.7487, 0.2406, 0.3674], ["O", 0.6085, 0.9131, 0.9883], ["Zr", 0.4434, 0.5309, 0.1802], ["Zr", 0.7015, 0.3306, 0.9041], ["Tm", 0.3827, 0.4636, 0.4575], ["O", 0.7836, 0.651, 0.9737], ["O", 0.9669, 0.44, 0.0337], ["O", 0.2694, 0.6404, 0.1293], ["O", 0.0219, 0.2518, 0.6977], ["Zr", 0.2434, 0.815, 0.1633]]}, "structure_after_r2scan": {"lattice_angstrom": [[11.029, 0.171, 0.017], [0.171, 10.851, 0.154], [0.017, 0.154, 11.567]], "sites_fractional": [["O", 0.1842, 0.8967, 0.0116], ["Tm", 0.9011, 0.8955, 0.1727], ["Zr", 0.5921, 0.1332, 0.3133], ["Tm", 0.5724, 0.6051, 0.9202], ["O", 0.2756, 0.6281, 0.5315], ["O", 0.4249, 0.1175, 0.393], ["O", 0.6971, 0.0207, 0.4299], ["Tm", 0.2636, 0.6232, 0.9298], ["Tm", 0.3049, 0.2262, 0.2744], ["Zr", 0.4794, 0.8902, 0.8393], ["O", 0.6699, 0.4462, 0.0221], ["O", 0.0187, 0.2164, 0.3532], ["Zr", 0.8781, 0.1063, 0.382], ["Zr", 0.153, 0.6149, 0.6643], ["O", 0.0688, 0.6487, 0.9768], ["O", 0.0485, 0.767, 0.5796], ["O", 0.241, 0.4996, 0.7874], ["O", 0.4816, 0.182, 0.1767], ["Zr", 0.7544, 0.5628, 0.1384], ["O", 0.0823, 0.5733, 0.3627], ["Zr", 0.4081, 0.0725, 0.5665], ["Tm", 0.0767, 0.7632, 0.395], ["O", 0.6308, 0.4916, 0.2518], ["O", 0.4056, 0.8947, 0.1434], ["O", 0.8928, 0.3809, 0.4888], ["Zr", 0.201, 0.2889, 0.6808], ["O", 0.7465, 0.6353, 0.4565], ["O", 0.9013, 0.0535, 0.5576], ["O", 0.2499, 0.1298, 0.6233], ["Zr", 0.0619, 0.8359, 0.897], ["O", 0.8088, 0.9956, 0.7707], ["O", 0.6319, 0.7452, 0.7871], ["Zr", 0.6796, 0.6684, 0.6276], ["O", 0.1807, 0.7415, 0.788], ["O", 0.4136, 0.73, 0.8877], ["O", 0.7665, 0.1616, 0.9529], ["Tm", 0.0216, 0.2291, 0.1514], ["O", 0.5288, 0.9849, 0.6937], ["O", 0.1228, 0.3815, 0.2221], ["O", 0.8668, 0.5085, 0.2728], ["O", 0.9827, 0.5523, 0.731], ["Zr", 0.9214, 0.5688, 0.9011], ["O", 0.4013, 0.3883, 0.2779], ["O", 0.7607, 0.7597, 0.2048], ["O", 0.9196, 0.7637, 0.7994], ["Tm", 0.7673, 0.8468, 0.8892], ["O", 0.9071, 0.0836, 0.2093], ["O", 0.1994, 0.1467, 0.1402], ["Tm", 0.5531, 0.0937, 0.0288], ["O", 0.5701, 0.4521, 0.7973], ["O", 0.6524, 0.0044, 0.1908], ["Zr", 0.9182, 0.1346, 0.8415], ["O", 0.399, 0.0266, 0.9215], ["O", 0.2476, 0.2471, 0.8454], ["O", 0.2394, 0.324, 0.4381], ["O", 0.0267, 0.1599, 0.9722], ["O", 0.7378, 0.4886, 0.6417], ["O", 0.3619, 0.9048, 0.5412], ["Tm", 0.2173, 0.0947, 0.9673], ["O", 0.5201, 0.6812, 0.5647], ["O", 0.0425, 0.9845, 0.7851], ["O", 0.4093, 0.4944, 0.9959], ["O", 0.4074, 0.618, 0.3268], ["O", 0.565, 0.662, 0.1023], ["Zr", 0.5735, 0.8343, 0.1724], ["Zr", 0.9108, 0.3981, 0.6667], ["Zr", 0.0685, 0.3904, 0.4052], ["Zr", 0.7423, 0.4596, 0.3966], ["O", 0.8625, 0.3983, 0.8507], ["Tm", 0.7388, 0.8236, 0.3997], ["Zr", 0.5879, 0.3525, 0.6379], ["O", 0.9154, 0.9004, 0.9912], ["Tm", 0.7019, 0.0591, 0.6225], ["O", 0.0583, 0.7745, 0.2014], ["Tm", 0.3956, 0.3699, 0.8531], ["O", 0.5477, 0.8235, 0.3453], ["Tm", 0.0617, 0.5646, 0.1733], ["O", 0.7701, 0.8343, 0.5925], ["O", 0.099, 0.429, 0.5898], ["Zr", 0.3997, 0.7608, 0.448], ["O", 0.7425, 0.2505, 0.7137], ["O", 0.5717, 0.4271, 0.4804], ["O", 0.9177, 0.8971, 0.3676], ["O", 0.5329, 0.2412, 0.9088], ["O", 0.2471, 0.8277, 0.3408], ["O", 0.5628, 0.1868, 0.5682], ["Zr", 0.9397, 0.8957, 0.6519], ["O", 0.3934, 0.3538, 0.6543], ["O", 0.7366, 0.2429, 0.3455], ["O", 0.6013, 0.9022, 0.9754], ["Zr", 0.4476, 0.5288, 0.1816], ["Zr", 0.6962, 0.3244, 0.8981], ["Tm", 0.3762, 0.463, 0.4532], ["O", 0.7708, 0.6558, 0.9652], ["O", 0.9224, 0.4865, 0.0636], ["O", 0.2683, 0.6374, 0.128], ["O", 0.0137, 0.2462, 0.7243], ["Zr", 0.2469, 0.8155, 0.1667]]}, "run_times": ["r²SCAN and HSE06 on the channel's crystal in our DFT code (8 atoms): 8 s on 16 vCPUs (Intel Xeon).", "melt, quench and vibrations of the glass with PET-MAD, 6 runs (98 atoms): 2,028 to 2,115 s each on 4 vCPUs (AMD EPYC).", "r²SCAN relaxation of the glass in our DFT code, 6 runs (98 atoms): 185 to 569 s each on 16 vCPUs (AMD EPYC, Intel Xeon).", "levels of the glass in our DFT code, once with HSE06 and twice with dielectric-dependent PBE0, 6 runs (98 atoms): 231 to 616 s each on 16 vCPUs (AMD EPYC, Intel Xeon).", "melt and quench of the insulator on the channel with PET-MAD, 10 runs (278 atoms): 1,113 to 1,383 s each on 16 vCPUs (AMD EPYC, Intel Xeon).", "r²SCAN relaxation of the stack in our DFT code, 10 runs (374 atoms): 397 to 728 s each on 16 vCPUs (Intel Xeon)."]}